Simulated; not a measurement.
{"material": "amorphous Mg₀.₆Sr₀.₄O₀.₆₁N₀.₂₆ on GaN", "family": "amorphous insulators on GaN and silicon carbide", "design": {"channel": "GaN", "host": "Mg", "guest": "Sr", "share": 0.4, "nitrogen": 0.3}, "what": "one cell of amorphous Mg₀.₆Sr₀.₄O₀.₆₁N₀.₂₆", "formula": "Mg39Sr26N18O38", "method": "Quenched from the melt with the learned potential PET-MAD, which also gave the vibrations, and relaxed with its cell in r²SCAN (our DFT code). The gap with vibrations is from one snapshot, so its difference from the gap at rest is noisy. A gap is at Γ. It passes over one filled level for every 20 anions, and up to as many empty ones that are spread over fewer than ten atoms. The optical permittivity is from r²SCAN in VASP.", "check_against_measurements": {"summary": "Barriers for holes were compared with 18 photoemission values from three groups, mostly of simple oxides on GaN. A change of insulator within one group's values was 0.63 eV off, against 1.03 eV for predicting no change, but among the metal oxides alone it was hardly better than predicting no change. Barriers for electrons failed the same check (1.6 eV off, no better than no change), and oxynitrides, the interface's own dipole and the other properties are unchecked.", "properties": {"barrier for holes": {"bar": "missed, with an error in a change of 0.63 eV, where 0.5 was allowed and predicting no change gives 1.03", "least_change_taken_as_resolved": "0.65 eV"}}, "failed": {"barrier for electrons": "an error in a change of 1.63 eV, against a bar of 0.50 and 1.60 for predicting no change"}}, "known_limit": "Against 12 measured cases on GaN and SiC, ten of this method's conduction edges were within about 0.8 eV, as often high as low. MgO's was about 3 eV too low, and that of an oxide of Al and Ti 1.5 eV too high. So a change in the barrier for electrons between insulators was no better than predicting none.", "caveats": ["By our own rule, a cell is partly crystallised if its cations' strongest Bragg peak is over half a perfect crystal's. Glassy ones have 0.15 to 0.4 of it, and some lie between.", "The hybrid's gaps of these glasses can miss those of real films by about 2 eV either way. Silica's is 9.9 eV against a measured 8.9 (Afanas'ev and Stesmans, 2000), and MgO's barriers on GaN are 2.3 eV for holes and 0.1 for electrons, against a measured 1.2 and 2.8 (Supardan and colleagues, 2019)."], "quench_ps": 13.8, "partly_crystallised": false, "density_g_cm3": 3.512, "optical_permittivity_zz": 4.102, "gap_ev": {"r2scan": 1.27, "hse06": 1.915, "dielectric_dependent_pbe0": 2.571, "dielectric_dependent_pbe0_with_vibrations": 2.389}, "cations": {"Mg": {"anions_around": 3.897, "median_bond_angstrom": 2.043}, "Sr": {"anions_around": 5.192, "median_bond_angstrom": 2.571}}, "largest_force_left_ev_angstrom": 0.031, "structure_from_learned_potential": {"lattice_angstrom": [[12.513, 0.0, 0.0], [0.0, 12.513, 0.0], [0.0, 0.0, 12.513]], "sites_fractional": [["O", 0.632, 0.1196, 0.3023], ["Mg", 0.648, 0.7124, 0.8899], ["N", 0.5042, 0.7488, 0.8073], ["O", 0.6261, 0.4662, 0.1455], ["Mg", 0.4075, 0.1455, 0.4149], ["O", 0.6181, 0.7677, 0.5634], ["Mg", 0.2847, 0.9569, 0.011], ["Sr", 0.8335, 0.8974, 0.8554], ["O", 0.5425, 0.6, 0.4432], ["Mg", 0.9963, 0.9258, 0.4147], ["Sr", 0.3291, 0.6051, 0.187], ["O", 0.7577, 0.1391, 0.5401], ["N", 0.0364, 0.5739, 0.4425], ["Sr", 0.1362, 0.8159, 0.5852], ["Sr", 0.117, 0.4176, 0.0932], ["O", 0.2515, 0.1623, 0.4238], ["O", 0.7717, 0.7313, 0.7927], ["O", 0.9566, 0.4062, 0.216], ["Mg", 0.4745, 0.4513, 0.5275], ["Mg", 0.5599, 0.986, 0.306], ["O", 0.143, 0.9246, 0.3657], ["O", 0.0298, 0.2542, 0.7924], ["N", 0.4604, 0.3004, 0.4466], ["N", 0.4031, 0.4049, 0.6823], ["N", 0.6702, 0.0083, 0.9136], ["Mg", 0.7637, 0.7771, 0.6369], ["Mg", 0.3784, 0.2949, 0.8002], ["Sr", 0.6907, 0.1706, 0.1233], ["Mg", 0.5821, 0.5789, 0.0479], ["Mg", 0.4355, 0.0671, 0.0983], ["Sr", 0.786, 0.5421, 0.7655], ["Mg", 0.924, 0.5203, 0.3211], ["N", 0.0655, 0.1983, 0.1114], ["Mg", 0.5387, 0.1183, 0.9158], ["Mg", 0.8128, 0.8083, 0.3673], ["Sr", 0.2603, 0.5414, 0.6449], ["N", 0.6647, 0.8555, 0.3262], ["Mg", 0.3714, 0.9281, 0.5496], ["O", 0.6616, 0.5522, 0.9143], ["Mg", 0.6347, 0.6071, 0.5652], ["O", 0.916, 0.9128, 0.2792], ["N", 0.8659, 0.6681, 0.2988], ["O", 0.5133, 0.1925, 0.0521], ["Mg", 0.582, 0.9173, 0.025], ["O", 0.0255, 0.311, 0.4466], ["Mg", 0.9051, 0.322, 0.3481], ["O", 0.1796, 0.5889, 0.023], ["Mg", 0.2902, 0.518, 0.9387], ["O", 0.4781, 0.9432, 0.6723], ["Mg", 0.5461, 0.3244, 0.6753], ["Mg", 0.5616, 0.7993, 0.2044], ["Sr", 0.6532, 0.2695, 0.4154], ["O", 0.2349, 0.9822, 0.6004], ["Sr", 0.7986, 0.4483, 0.0265], ["N", 0.6078, 0.7483, 0.0551], ["Mg", 0.5652, 0.7662, 0.4145], ["Mg", 0.3078, 0.749, 0.7553], ["O", 0.9136, 0.052, 0.7506], ["O", 0.7896, 0.6174, 0.5784], ["Sr", 0.0575, 0.6462, 0.8781], ["N", 0.1559, 0.8021, 0.7751], ["O", 0.8421, 0.2094, 0.268], ["O", 0.3083, 0.6094, 0.8184], ["Mg", 0.4976, 0.7847, 0.6545], ["Sr", 0.7238, 0.1114, 0.746], ["O", 0.8282, 0.2646, 0.0278], ["N", 0.0066, 0.8051, 0.0212], ["O", 0.4276, 0.548, 0.0167], ["Sr", 0.4023, 0.7466, 0.9762], ["Sr", 0.4403, 0.3632, 0.0953], ["Sr", 0.1043, 0.0699, 0.7326], ["Mg", 0.9108, 0.6627, 0.4973], ["Mg", 0.9848, 0.3988, 0.7625], ["Mg", 0.1704, 0.0422, 0.472], ["N", 0.4449, 0.9854, 0.4207], ["O", 0.9365, 0.4907, 0.8772], ["O", 0.8995, 0.4074, 0.6342], ["O", 0.8008, 0.4289, 0.3951], ["Sr", 0.2729, 0.2942, 0.5652], ["O", 0.3538, 0.755, 0.5831], ["O", 0.1217, 0.4183, 0.677], ["Mg", 0.1348, 0.7222, 0.0991], ["Mg", 0.1725, 0.3155, 0.7969], ["O", 0.0129, 0.0408, 0.5255], ["Mg", 0.03, 0.4402, 0.5412], ["Mg", 0.1787, 0.5398, 0.3652], ["Sr", 0.495, 0.5404, 0.8017], ["N", 0.1603, 0.0297, 0.926], ["Sr", 0.3188, 0.8998, 0.2735], ["Sr", 0.6193, 0.9801, 0.5406], ["O", 0.5077, 0.9458, 0.1652], ["N", 0.3154, 0.5148, 0.4519], ["N", 0.6322, 0.4487, 0.6161], ["O", 0.2572, 0.8227, 0.0893], ["N", 0.4372, 0.9776, 0.9418], ["O", 0.275, 0.3608, 0.9153], ["O", 0.4405, 0.7378, 0.3055], ["O", 0.7495, 0.9309, 0.6732], ["Mg", 0.9261, 0.2613, 0.1492], ["Mg", 0.7825, 0.4563, 0.5483], ["Mg", 0.0287, 0.7023, 0.3246], ["Mg", 0.5406, 0.9146, 0.8186], ["N", 0.9069, 0.8265, 0.5141], ["Sr", 0.0681, 0.9733, 0.1637], ["Sr", 0.1507, 0.2508, 0.293], ["Sr", 0.8383, 0.786, 0.1361], ["N", 0.2721, 0.4086, 0.2212], ["O", 0.1563, 0.6621, 0.2506], ["O", 0.263, 0.2055, 0.7376], ["Mg", 0.1923, 0.1457, 0.0363], ["Mg", 0.3639, 0.3936, 0.3525], ["O", 0.2851, 0.0608, 0.1338], ["Sr", 0.3338, 0.0328, 0.7739], ["Mg", 0.1072, 0.8788, 0.9102], ["Sr", 0.9342, 0.2138, 0.5913], ["Mg", 0.8902, 0.9683, 0.6107], ["Mg", 0.3915, 0.6542, 0.4416], ["Sr", 0.6796, 0.5567, 0.304], ["Sr", 0.8014, 0.0552, 0.3563], ["Sr", 0.9578, 0.1557, 0.9328], ["O", 0.5242, 0.2135, 0.7888]]}, "structure_after_r2scan": {"lattice_angstrom": [[12.55, -0.021, 0.129], [-0.021, 12.366, 0.029], [0.129, 0.029, 12.449]], "sites_fractional": [["O", 0.6145, 0.1297, 0.311], ["Mg", 0.6792, 0.702, 0.9024], ["N", 0.5623, 0.7373, 0.8011], ["O", 0.633, 0.4557, 0.1527], ["Mg", 0.41, 0.14, 0.4112], ["O", 0.6168, 0.7646, 0.56], ["Mg", 0.2878, 0.9457, 0.0109], ["Sr", 0.8447, 0.9039, 0.8585], ["O", 0.541, 0.5937, 0.4457], ["Mg", 0.9855, 0.9334, 0.4184], ["Sr", 0.3313, 0.6148, 0.1799], ["O", 0.7749, 0.1132, 0.5425], ["N", 0.0421, 0.5917, 0.4506], ["Sr", 0.0922, 0.8069, 0.5832], ["Sr", 0.1152, 0.4212, 0.0902], ["O", 0.2511, 0.149, 0.424], ["O", 0.8133, 0.7203, 0.8105], ["O", 0.9592, 0.415, 0.2121], ["Mg", 0.4735, 0.4487, 0.5218], ["Mg", 0.5547, 0.9873, 0.3039], ["O", 0.1284, 0.8821, 0.376], ["O", 0.0334, 0.2514, 0.795], ["N", 0.4565, 0.2985, 0.4419], ["N", 0.4077, 0.4129, 0.6808], ["N", 0.6771, 0.0105, 0.9089], ["Mg", 0.7617, 0.7726, 0.6469], ["Mg", 0.3766, 0.3, 0.7953], ["Sr", 0.6609, 0.2442, 0.1498], ["Mg", 0.5831, 0.5694, 0.0532], ["Mg", 0.4312, 0.0634, 0.098], ["Sr", 0.7838, 0.529, 0.7653], ["Mg", 0.9387, 0.5381, 0.3145], ["N", 0.0562, 0.1879, 0.1132], ["Mg", 0.5434, 0.1147, 0.9199], ["Mg", 0.8069, 0.8196, 0.3727], ["Sr", 0.2677, 0.5478, 0.6458], ["N", 0.6614, 0.8599, 0.3245], ["Mg", 0.3716, 0.9109, 0.5537], ["O", 0.6695, 0.5393, 0.9222], ["Mg", 0.6349, 0.6022, 0.5656], ["O", 0.9112, 0.9293, 0.2821], ["N", 0.8715, 0.6829, 0.3081], ["O", 0.5033, 0.1949, 0.0519], ["Mg", 0.5872, 0.9204, 0.0212], ["O", 0.0353, 0.3212, 0.4431], ["Mg", 0.9123, 0.3375, 0.3503], ["O", 0.1596, 0.5875, 0.0042], ["Mg", 0.2826, 0.5387, 0.9244], ["O", 0.4807, 0.9301, 0.6729], ["Mg", 0.5436, 0.3246, 0.674], ["Mg", 0.5628, 0.7985, 0.2033], ["Sr", 0.6544, 0.2772, 0.4299], ["O", 0.2358, 0.9591, 0.6113], ["Sr", 0.8111, 0.4571, 0.0342], ["N", 0.6211, 0.7427, 0.06], ["Mg", 0.5616, 0.7657, 0.414], ["Mg", 0.2689, 0.7667, 0.7403], ["O", 0.9096, 0.057, 0.7466], ["O", 0.7882, 0.6169, 0.5842], ["Sr", 0.0096, 0.657, 0.8811], ["N", 0.1161, 0.7923, 0.7722], ["O", 0.828, 0.2324, 0.2806], ["O", 0.3269, 0.6414, 0.8124], ["Mg", 0.4971, 0.7703, 0.6624], ["Sr", 0.7249, 0.1227, 0.7481], ["O", 0.821, 0.2698, 0.0372], ["N", 0.0051, 0.8114, 0.0328], ["O", 0.4266, 0.5513, 0.01], ["Sr", 0.4255, 0.7555, 0.9518], ["Sr", 0.4034, 0.3586, 0.0694], ["Sr", 0.1088, 0.0605, 0.736], ["Mg", 0.8987, 0.6685, 0.4855], ["Mg", 0.9886, 0.3965, 0.7616], ["Mg", 0.1786, 0.0232, 0.4798], ["N", 0.4394, 0.9757, 0.4216], ["O", 0.9293, 0.4785, 0.8781], ["O", 0.9042, 0.4042, 0.6341], ["O", 0.8128, 0.4468, 0.3955], ["Sr", 0.2723, 0.2968, 0.5576], ["O", 0.3561, 0.7439, 0.5873], ["O", 0.1261, 0.4207, 0.6769], ["Mg", 0.1335, 0.7169, 0.092], ["Mg", 0.1737, 0.3161, 0.7954], ["O", 0.0251, 0.0374, 0.5287], ["Mg", 0.035, 0.4505, 0.543], ["Mg", 0.1775, 0.5395, 0.3642], ["Sr", 0.5035, 0.5426, 0.8098], ["N", 0.1683, 0.019, 0.9233], ["Sr", 0.318, 0.8928, 0.273], ["Sr", 0.6183, 0.9696, 0.5361], ["O", 0.5044, 0.9424, 0.1651], ["N", 0.3123, 0.5095, 0.449], ["N", 0.6403, 0.4317, 0.6012], ["O", 0.2701, 0.8033, 0.0853], ["N", 0.4406, 0.9738, 0.9447], ["O", 0.2765, 0.3726, 0.9084], ["O", 0.4411, 0.7326, 0.3049], ["O", 0.7296, 0.927, 0.6916], ["Mg", 0.9197, 0.2612, 0.1554], ["Mg", 0.7918, 0.458, 0.5476], ["Mg", 0.0509, 0.727, 0.3333], ["Mg", 0.5936, 0.9061, 0.7931], ["N", 0.8883, 0.8364, 0.5198], ["Sr", 0.0605, 0.9704, 0.1606], ["Sr", 0.1554, 0.243, 0.2906], ["Sr", 0.8339, 0.7937, 0.1449], ["N", 0.2706, 0.4038, 0.215], ["O", 0.1519, 0.6512, 0.242], ["O", 0.2654, 0.2071, 0.7334], ["Mg", 0.1843, 0.1336, 0.0357], ["Mg", 0.3659, 0.394, 0.3436], ["O", 0.2784, 0.0519, 0.1362], ["Sr", 0.3572, 0.0414, 0.7734], ["Mg", 0.104, 0.873, 0.9122], ["Sr", 0.949, 0.2111, 0.5885], ["Mg", 0.8665, 0.9813, 0.6075], ["Mg", 0.3905, 0.649, 0.4407], ["Sr", 0.6864, 0.5607, 0.3049], ["Sr", 0.7885, 0.0638, 0.343], ["Sr", 0.9443, 0.1615, 0.9353], ["O", 0.5183, 0.2097, 0.7875]]}, "run_times": ["r²SCAN and HSE06 on the channel's crystal in our DFT code (4 atoms): 11 s on 16 vCPUs (Intel Xeon).", "melt, quench and vibrations of the glass with PET-MAD, 6 runs (121 atoms): 2,590 to 3,122 s each on 4 vCPUs (AMD EPYC).", "r²SCAN relaxation of the glass in our DFT code, 6 runs (121 atoms): 208 to 707 s each on 16 vCPUs (Intel Xeon).", "levels of the glass in our DFT code, once with HSE06 and twice with dielectric-dependent PBE0, 6 runs (121 atoms): 624 to 1,468 s each on 16 vCPUs (Intel Xeon).", "melt and quench of the insulator on the channel with PET-MAD, 10 runs (303 atoms): 765 to 2,216 s each on 16 vCPUs (AMD EPYC, Intel Xeon).", "r²SCAN relaxation of the stack in our DFT code, 10 runs (393 atoms): 577 to 1,870 s each on 16 vCPUs (Intel Xeon)."]}